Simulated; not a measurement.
{"formula": "Sr4Mg3Ir2", "space_group": "C2/m", "property": "relaxed structure and formation energy", "method": {"name": "r²SCAN", "program": "our DFT code", "known_error": "On alloys and other crystals with few anions or none in our tests, it missed measured formation enthalpies by 0.05 eV per atom and volumes by 1.5% on average. Its competing phases and elements may have used any of our builds. Put on one zero, their energies agreed within 0.13 meV per atom in nine of ten, but about one magnetic run in fifty ended in another state."}, "notes": ["A learned potential took the relaxation's first steps, and DFT finished it. No distortion of lower symmetry was looked for, except any that an order of spins or orbitals brings, so the crystal may be unstable against one.", "The values with spin–orbit coupling rest on a further run, with no atom moved. All the others leave it out. In our tests on six compounds, our DFT code and VASP differed by 0.01 eV per atom on average in the coupling's effect on the formation energy.", "The hull is built from a list of measured and predicted phases of these elements, in the same method. Most of those were relaxed by a learned potential and then loosely by DFT, which in a few left the potential's cell as it was.", "In our tests the cohesive energies of 22 transition metals missed by 0.4 eV per atom on average, and a compound carries its elements' errors in proportion.", "The states at the Fermi level are averaged over about 0.1 eV.", "A label such as Sr1 counts that element's sites, in the structure's order.", "The formation energy is relative to fcc Sr (ferromagnetic in r²SCAN, unlike the real metal; the moments lower that metal by about 8 meV per Sr atom), hcp Mg and fcc Ir.", "Our list of phases has no other structure of this formula, so none was compared."], "structure": {"cell": {"a": 16.94, "b": 4.278, "c": 7.953, "beta": 109.77}, "sites": [["Sr", "4i", 0.2274, 0, 0.1717], ["Sr", "4i", 0.4241, 0, 0.6524], ["Mg", "2a", 0, 0, 0], ["Mg", "4i", 0.0944, 0, 0.7479], ["Ir", "4i", 0.4037, 0, 0.0512]], "relaxed_in": "r²SCAN", "before_relaxation": {"source": "a calculated one from the Alexandria database", "space_group": "C2/m", "cell": {"a": 16.913, "b": 4.328, "c": 7.933, "beta": 109.7}, "sites": [["Sr", "4i", 0.2281, 0, 0.1725], ["Sr", "4i", 0.4245, 0, 0.6535], ["Mg", "2a", 0, 0, 0], ["Mg", "4i", 0.0945, 0, 0.7436], ["Ir", "4i", 0.4023, 0, 0.0509]]}}, "values": {"formation_energy_eV_per_atom": -0.215, "energy_above_hull_meV_per_atom": 58, "cohesive_energy_eV_per_atom": 3.17, "band_gap_eV": 0.0, "states_at_fermi_level_per_eV_per_atom": 0.55, "unenhanced_sommerfeld_coefficient_mJ_per_K2_per_mol_of_atoms": 1.29, "density_g_per_cm3": 4.95, "volume_Å3_per_atom": 30.13, "magnetic_order": "none", "formation_energy_with_spin_orbit_eV_per_atom": -0.197, "band_gap_with_spin_orbit_eV": 0.0, "states_at_fermi_level_with_spin_orbit_per_eV_per_atom": 0.57, "dimensions_of_bonding": 3, "is_polar": false, "nearest_neighbours_Å": {"Mg–Ir": 2.66, "Sr–Ir": 3.07}, "neighbours": {"Sr1": "3 Ir (2 at 3.16 and 1 at 3.43 Å), 4 Mg (1 at 3.36, 2 at 3.58 and 1 at 3.63 Å) and 4 Sr (2 at 3.75 and 2 at 3.94 Å)", "Sr2": "2 Ir at 3.07 and 3.30 Å, 6 Mg (2 at 3.39, 2 at 3.46 and 2 at 3.76 Å) and 2 Sr at 3.94 Å", "Mg1": "4 Ir at 2.80 Å, 2 Mg at 2.96 Å and 6 Sr (4 at 3.39 and 2 at 3.63 Å)", "Mg2": "2 Ir at 2.66 Å (107° apart), 1 Mg at 2.96 Å and 7 Sr at 3.36 to 3.76 Å", "Ir": "4 Mg (2 at 2.66 and 2 at 2.80 Å) and 5 Sr at 3.07 to 3.43 Å"}, "shortest_distances_of_other_pairs_Å": {"Ir–Ir": 3.62}, "lowest_mixture_of_other_formulas": [{"formula": "SrMg2Ir", "space_group": "Cmcm", "share_of_atoms": 0.667, "formation_energy_eV_per_atom": -0.323, "structure_is_from": "OQMD"}, {"formula": "Sr6Ir", "space_group": "Pnma", "share_of_atoms": 0.311, "formation_energy_eV_per_atom": -0.158, "structure_is_from": "Alexandria"}, {"formula": "SrIr", "space_group": "P6_3/mmc", "share_of_atoms": 0.022, "formation_energy_eV_per_atom": -0.361, "structure_is_by_analogy": true}], "energy_above_that_mixture_meV_per_atom": 58}, "notes_on_the_results": {"notes": ["No moments survive from a start with parallel spins. The first, coarse run had moments, which died in the relaxation."]}, "run_times": {"relaxation_and_ground_state": ["The learned potential PET-MAD, first guess at the structure, which DFT may not use (9 atoms): 13 s on 4 vCPUs (AMD EPYC).", "Our DFT code, r²SCAN single point, 2 runs (9 atoms): 16 s (135 k-points, light settings) and 26 s (36 k-points, spin-polarised) on 4 vCPUs (AMD EPYC).", "Our DFT code, r²SCAN single point, 2 runs (9 atoms): 10 s (135 k-points, spin-polarised, light settings) and 11 s (405 k-points) on 16 vCPUs (AMD EPYC).", "Our DFT code, r²SCAN relaxation (9 atoms, 160 k-points, spin-polarised, 5 steps): 35 s on 16 vCPUs (AMD EPYC).", "Our DFT code, r²SCAN single point with band energies (9 atoms, 160 k-points, bands at 278 k-points): 14 s on 16 vCPUs (AMD EPYC).", "Our DFT code, r²SCAN single point with density of states (9 atoms, 80 k-points, 640-point k-mesh for the density of states): 10 s on 16 vCPUs (Intel Xeon).", "Our DFT code, r²SCAN+SOC single point with density of states (9 atoms, 80 k-points, 640-point k-mesh for the density of states): 69 s on 16 vCPUs (Intel Xeon).", "Together these used 43 vCPU-minutes."]}}